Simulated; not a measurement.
{"formula": "InAlF4", "space_group": "P4/mmm", "property": "relaxed structure and formation energy", "method": {"name": "r²SCAN", "program": "dft", "known_error": "On oxides and halides in our tests, it missed measured formation enthalpies by 0.07 eV per atom and volumes by 1% on average. Its competing phases and elements may have used any of our builds. Put on one zero, their energies agreed within 0.13 meV per atom in nine of ten, but about one magnetic run in fifty ended in another state."}, "notes": ["A learned potential took the relaxation's first steps, and DFT finished it. No distortion of lower symmetry was looked for, except any that an order of spins or orbitals brings, so the crystal may be unstable against one.", "The hull is built from a list of measured and predicted phases of these elements, in the same method. Most of those were relaxed by a learned potential and then loosely by DFT, which in a few left the potential's cell as it was.", "A label such as F1 counts that element's sites, in the structure's order.", "The formation energy is relative to tetragonal In, fcc Al and F₂ molecules.", "The gap of a halide in r²SCAN is typically 25 to 35% too narrow, by our tests."], "structure": {"cell": {"a": 3.636, "c": 6.336}, "sites": [["In", "1a", 0, 0, 0], ["Al", "1d", 0.5, 0.5, 0.5], ["F", "2e", 0, 0.5, 0.5], ["F", "2h", 0.5, 0.5, 0.2197]], "relaxed_in": "r²SCAN", "before_relaxation": {"source": "a calculated one from the Alexandria database", "space_group": "P4/mmm", "cell": {"a": 3.682, "c": 6.474}, "sites": [["In", "1a", 0, 0, 0], ["Al", "1d", 0.5, 0.5, 0.5], ["F", "2e", 0, 0.5, 0.5], ["F", "2h", 0.5, 0.5, 0.222]]}}, "values": {"formation_energy_eV_per_atom": -3.161, "energy_above_hull_meV_per_atom": 43, "cohesive_energy_eV_per_atom": 4.75, "band_gap_eV": 3.5, "gap_is_direct": false, "least_direct_gap_eV": 3.54, "density_g_per_cm3": 4.32, "volume_Å3_per_atom": 13.96, "magnetic_order": "none", "dimensions_of_bonding": 3, "is_polar": false, "nearest_neighbours_Å": {"Al–F": 1.78, "In–F": 2.92}, "neighbours": {"In": "8 F at 2.92 Å [distorted InF₈ cube]", "Al": "6 F (2 at 1.78 and 4 at 1.82 Å) [AlF₆ octahedron]", "F1": "2 Al at 1.82 Å (180° apart)", "F2": "1 Al at 1.78 Å and 4 In at 2.92 Å"}, "shortest_distances_of_other_pairs_Å": {"In–In": 3.64, "Al–Al": 3.64}, "lowest_mixture_of_other_formulas": [{"formula": "AlF3", "space_group": "R-3c", "share_of_atoms": 0.667, "formation_energy_eV_per_atom": -3.87, "structure_is_from": "the Materials Project"}, {"formula": "InF2", "space_group": "C2/c", "share_of_atoms": 0.25, "formation_energy_eV_per_atom": -2.498, "structure_is_from": "Alexandria"}, {"formula": "In", "share_of_atoms": 0.083}], "energy_above_that_mixture_meV_per_atom": 43}, "notes_on_the_results": {"notes": ["Through its 8 F, In shares faces with 4 In, edges with 4 In, and corners with 8 Al. Through its 6 F, Al shares corners with 8 In and 4 Al (Al–F–Al 180°).", "Another structure of this formula, one built by analogy with a form of TlAlF₄, in space group Imma, lies 22 meV per atom below the crystal. That structure has a formation energy of −3.183 eV per atom and 13.5 Å³ per atom, and is listed with 12 atoms in its primitive cell. On its own mesh of k-points, that structure's gap is 2.9 eV in r²SCAN.", "The relaxed crystal is itself among the listed phases, one built by analogy with a form of TlAlF₄.", "No moments survive from a start with parallel spins.", "The band gap is indirect, from M to X. The least direct gap lies at X."]}, "run_times": {"relaxation_and_ground_state": ["The learned potential PET-MAD, first guess at the structure, which DFT may not use (6 atoms): 10 s on 4 vCPUs (AMD EPYC).", "r²SCAN single point (6 atoms, 100 k-points, spin-polarised): 6 s on 4 vCPUs (AMD EPYC).", "r²SCAN relaxation, 2 runs (6 atoms): 6 s (400 k-points, 2 steps) and 9 s (100 k-points, 7 steps) on 4 vCPUs (AMD EPYC).", "r²SCAN single point with band energies, 2 runs (6 atoms, 100 k-points): 6 s (bands at 18 k-points) and 8 s (bands at 89 k-points) on 4 vCPUs (AMD EPYC).", "Together these used 3.0 vCPU-minutes."]}}